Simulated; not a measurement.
{"formula": "SrPtSeO6", "space_group": "P312", "property": "relaxed structure and formation energy", "method": {"name": "r²SCAN", "program": "dft", "known_error": "On oxides and halides in our tests, it missed measured formation enthalpies by 0.07 eV per atom and volumes by 1% on average. Its competing phases and elements may have used any of our builds. Put on one zero, their energies agreed within 0.13 meV per atom in nine of ten, but about one magnetic run in fifty ended in another state."}, "notes": ["A learned potential took the relaxation's first steps, and DFT finished it. No distortion of lower symmetry was looked for, except any that an order of spins or orbitals brings, so the crystal may be unstable against one.", "The values with spin–orbit coupling rest on a further run, with no atom moved. All the others leave it out.", "The hull is built from a list of measured and predicted phases of these elements, in the same method. Most of those were relaxed by a learned potential and then loosely by DFT, which in a few left the potential's cell as it was.", "In our tests the cohesive energies of 22 transition metals missed by 0.4 eV per atom on average, and a compound carries its elements' errors in proportion.", "The formation energy is relative to fcc Sr (ferromagnetic in r²SCAN, unlike the real metal; the moments lower that metal by about 8 meV per Sr atom), fcc Pt, trigonal Se and O₂ molecules.", "Our list of phases has no other structure of this formula, so none was compared.", "In our tests on compounds of Rh, Ir, Pd, Pt or Au with oxygen or a halogen, the gap in r²SCAN was typically 30 to 50% narrower than HSE06's, which may itself be too wide.", "With spin–orbit coupling a gap in r²SCAN is usually too narrow, so it needn't be nearer the real one than the gap without."], "structure": {"cell": {"a": 5.064, "c": 5.388}, "sites": [["Sr", "1a", 0, 0, 0], ["Pt", "1d", "1/3", "2/3", 0.5], ["Se", "1f", "2/3", "1/3", 0.5], ["O", "6l", 0.3828, 0.0269, 0.6921]], "relaxed_in": "r²SCAN", "before_relaxation": {"source": "a calculated one from the Alexandria database", "space_group": "P312", "cell": {"a": 5.143, "c": 5.424}, "sites": [["Sr", "1a", 0, 0, 0], ["Pt", "1d", "1/3", "2/3", 0.5], ["Se", "1f", "2/3", "1/3", 0.5], ["O", "6l", 0.383, 0.025, 0.6946]]}}, "values": {"formation_energy_eV_per_atom": -1.351, "energy_above_hull_meV_per_atom": 94, "cohesive_energy_eV_per_atom": 4.36, "band_gap_eV": 2.68, "gap_is_direct": false, "least_direct_gap_eV": 2.73, "density_g_per_cm3": 6.35, "volume_Å3_per_atom": 13.3, "magnetic_order": "none", "formation_energy_with_spin_orbit_eV_per_atom": -1.36, "band_gap_with_spin_orbit_eV": 2.49, "least_direct_gap_with_spin_orbit_eV": 2.49, "dimensions_of_bonding": 3, "is_polar": false, "nearest_neighbours_Å": {"Se–O": 1.82, "Pt–O": 2.0, "Sr–O": 2.5}, "neighbours": {"Sr": "6 O at 2.50 Å [SrO₆ octahedron, angles 81 to 103°]", "Pt": "6 O at 2.00 Å [PtO₆ octahedron, angles 76 to 96°]", "Se": "6 O at 1.82 Å [SeO₆ octahedron, angles 85 to 94°]", "O": "1 Se at 1.82 Å, 1 Pt at 2.00 Å (Se–O–Pt 100°) and 1 Sr at 2.50 Å"}, "shortest_distances_of_other_pairs_Å": {"Sr–Pt": 3.98}, "lowest_mixture_of_other_formulas": [{"formula": "SrSeO4", "space_group": "P2_1/c", "share_of_atoms": 0.667, "formation_energy_eV_per_atom": -1.856, "structure_is_from": "the Materials Project"}, {"formula": "PtO2", "space_group": "Pnnm", "share_of_atoms": 0.333, "formation_energy_eV_per_atom": -0.625, "structure_is_from": "the Materials Project"}], "energy_above_that_mixture_meV_per_atom": 94}, "notes_on_the_results": {"notes": ["Through its 6 O, Sr shares corners with 6 Pt and 6 Se. Through its 6 O, Pt shares edges with 3 Se, and corners with 6 Sr. Through its 6 O, Se shares edges with 3 Pt, and corners with 6 Sr.", "No moments survive from a start with parallel spins.", "The band gap is indirect, from M to a point near k = (0.33, 0.33, 0.14). The least direct gap lies at a point near k = (0.33, 0.33, 0.1). Here k is in the reciprocal axes of the conventional cell."]}, "run_times": {"relaxation_and_ground_state": ["The learned potential PET-MAD, first guess at the structure, which DFT may not use (9 atoms): 13 s on 4 vCPUs (Intel Xeon).", "r²SCAN single point, 3 runs (9 atoms): from 6 s (4×4×4 k-mesh) to 12 s (448 k-points) on 4 vCPUs (AMD EPYC), summing to 29 s.", "r²SCAN relaxation (9 atoms, 81 k-points, 5 steps): 7 s on 4 vCPUs (AMD EPYC).", "r²SCAN single point with band energies, 3 runs (9 atoms, 81 k-points): from 7 s (bands at 19 k-points) to 12 s (bands at 66 k-points) on 4 vCPUs (AMD EPYC), summing to 28 s.", "r²SCAN+SOC single point with band energies (9 atoms, 4×4×4 k-mesh, bands at 12 k-points): 17 s on 4 vCPUs (AMD EPYC).", "r²SCAN+SOC single point with band energies (9 atoms, 4×4×4 k-mesh, with a search for the band edges over many further k-points): 6 s on 16 vCPUs (AMD EPYC).", "Together these used 7.9 vCPU-minutes."]}}